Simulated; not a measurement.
{"formula": "GeSi2As3", "space_group": "C2/m", "property": "point defect", "of": {"defect": "Si vacancy", "site": ["Si", "4i", 0.262, 0, 0.7066]}, "method": {"name": "r²SCAN+rVV10 supercell at one k-point, searched from several starting structures in PBEsol, corrected for its size, and set against HSE06's band edges", "program": "VASP 6.6.1, with our DFT code for the band edges and the permittivity, and pydefect 0.10.1 for the correction"}, "notes": ["Charges from +2 to −2 were calculated, in a supercell of 48 atoms whose images lie 9.8 Å apart. There, at one mean-value k-point, away from Γ, VASP relaxed 18 defect structures with PBEsol, and then, with r²SCAN+rVV10, the best at each charge that the defect held. A relaxation stops, often at its first step in the second functional, once it is predicted to gain under 4 meV more in the first or 8 meV in the second, and that gain is counted. One that runs out of steps may have up to 50 meV left. The size correction (after Kumagai and Oba) uses a static permittivity of 8.8 to 12.5 by axis. Of two sites it is on the one that is lowest at a charge of 0, by 0.13 eV in PBEsol. Its other charges were started only there, and on another site its levels may differ.", "Two or more of the vacancy's holes can bond the anions around it in many ways, and the search began from few of those. In our tests on cations' vacancies a wider one lowered some states by over 1 eV, and changed the stable charges of 25 of 38, mostly by adding a positive one low in the gap. So at the charges that hold that many holes the energy may be too high, and a stable charge or a level may be missing or wrong."], "caution": "Some of these results are doubtful; see the notes after them.", "structure": {"cell": {"a": 16.132, "b": 3.707, "c": 9.63, "beta": 105.05}, "sites": [["Ge", "4i", 0.0682, 0, 0.0923], ["Si", "4i", 0.262, 0, 0.7066], ["Si", "4i", 0.3683, 0, 0.582], ["As", "4i", 0.0388, 0, 0.3325], ["As", "4i", 0.3344, 0, 0.3269], ["As", "4i", 0.3426, 0, 0.9507]], "relaxed_in": "r²SCAN+rVV10", "starting_structure": "a calculated one from the Open Quantum Materials Database"}, "values": {"host_band_gap_eV": 1.25, "stable_charges": [0, -1, -2], "further_charges_may_be_stable": true, "transition_levels": [{"charges": "0/-1", "above_valence_band_eV": 0.53, "below_conduction_band_eV": 0.72}, {"charges": "-1/-2", "above_valence_band_eV": 0.83, "below_conduction_band_eV": 0.42}], "formation_energy_with_fermi_level_at_valence_band_top_eV": {"+1": 2.5, "0": 1.94, "-1": 2.47, "-2": 3.3}, "formation_energy_with_fermi_level_in_mid_gap_eV": 1.84, "growth_for_these_energies": {"favours_the_defect": "most", "chemical_potentials_from_elements_at_0_K_eV": {"Si": -0.15}, "in_equilibrium_with": ["solid GeAs from the Materials Project", "solid SiAs₂ from the Materials Project"]}, "opposite_growth": {"chemical_potentials_from_elements_at_0_K_eV": {"Si": -0.11}, "in_equilibrium_with": ["elemental Ge", "solid SiAs (structure by analogy)"], "adds_to_formation_energy_eV": 0.04}, "unpaired_electrons": {"0": 0, "-1": 1, "-2": 0}, "capture_of_a_carrier": {"charge_before": 0, "captures": "electron", "zero_phonon_line_eV": 0.72, "relaxation_energy_eV": 0.13, "mean_phonon_energy_meV": 19, "huang_rhys_factor": 7.0, "classical_barrier_to_nonradiative_capture_eV": 0.65, "emission_peak_if_radiative_eV": 0.59, "emission_width_at_300_K_eV": 0.2}}, "ground_state": {"method": "r²SCAN+rVV10", "program": "our DFT code", "energy_above_hull_meV_per_atom": 0, "magnetic_order": "none"}, "notes_on_the_results": {"notes": ["Aligned by the mean electrostatic potential, HSE06's valence-band top lies 0.15 eV below r²SCAN+rVV10's, and its conduction-band bottom 0.21 eV above r²SCAN+rVV10's, whose gap is 0.90 eV with the supercell's settings. Unless it is said below, a deep level stays put while those edges move, so its depth changes by that edge's shift.", "At a charge of 0, one As atom nearby moves 2.2 Å, into the empty site, and then has 1 Si at 2.43 Å and 2 As at 2.46 to 2.50 Å, and 6 atoms have between them formed 1 As–Si bond of 2.43 Å, 2 As–As bonds of 2.46 to 2.50 Å and 1 Ge–Ge bond of 2.83 Å. At a charge of −1, with one unpaired electron and 40% of the atoms' spin on two Ge, one As atom nearby moves 2.1 Å, into the empty site, and then has 1 Si at 2.42 Å and 2 As at 2.48 to 2.52 Å. At a charge of −2, one As atom nearby moves 2.1 Å, into the empty site, and then has 1 Si at 2.42 Å and 2 As at 2.50 to 2.54 Å.", "At a charge of 0 the defect can capture an electron from the conduction-band bottom, which frees 0.72 eV. The atoms then move, by 3.7 amu^½ Å in mass-weighted distance, and give 0.13 eV to phonons, so the emission peaks at 0.59 eV. By the forces that set off that motion, the phonons' mean energy is 19 meV, and so the Huang–Rhys factor is 7.0. That makes the band 0.12 eV wide at half its height in the cold, and 0.20 eV at 300 K. The two states' parabolas cross 0.65 eV up, which is the classical barrier to capture without light. Any error in HSE06's gap passes into these energies. Stiff modes rule the phonons' mean energy, so the Huang–Rhys factor is a lower bound. In our tests in GaN, this method's emission peaks were 0.15 to 0.9 eV too low.", "With the Fermi level at the valence-band top, the formation energy is 3.25 eV at a charge of +2. By these runs that charge is never stable, and in a larger cell the defect may not keep it.", "At a charge of +1, where it isn't stable, the last carriers may be the band's own, which only so small a cell holds near the defect. At a charge of 0, −1 and −2 it has in effect become As on Si's site beside a vacancy of As. No barrier to that change was calculated, so a plain vacancy may persist, with other levels. Only the nearest neighbours are listed, so longer bonds may be left out.", "The remaining notes are on the crystal's structure and ground state.", "At its size, the gap in r²SCAN+rVV10 is typically 20 to 40% too narrow, by our tests, and can be under half the real one."], "on_the_method": {"known_error": "This sort of defect wasn't checked systematically, but donors' levels deeper than 0.1 eV were 0.4 eV from measured ones on average, and anion vacancies' 0.6 eV; formation energies were 0.5 eV off for Schottky and Frenkel pairs, nearly all in halides, and a like calculation of neutral oxygen vacancies was 0.8 eV off."}}, "run_times": {"this_property": ["Our DFT code, r²SCAN single point, 2 runs (12 atoms): 7 s (36 k-points) and 13 s (144 k-points) on 4 vCPUs (AMD EPYC).", "Our DFT code, r²SCAN single point with band energies (12 atoms, 36 k-points, bands at 90 k-points): 5 s on 16 vCPUs (AMD EPYC).", "Our DFT code, r²SCAN single point with band energies, 2 runs (12 atoms, 36 k-points): 13 s (bands at 32 k-points) and 16 s (bands at 45 k-points) on 4 vCPUs (AMD EPYC).", "Our DFT code, HSE06 single point with band energies (12 atoms, 60 k-points, bands at 4 k-points): 2.5 min on 16 vCPUs (AMD EPYC).", "Our DFT code, r²SCAN single point with band energies (12 atoms, 81 k-points, bands at 4 k-points): 12 s on 4 vCPUs (AMD EPYC).", "Our DFT code, r²SCAN DFPT Γ-point phonons, permittivity and Born charges with their ground state (12 atoms, 96 k-points, further k-points of its own for the field's response): 1.9 min on 16 vCPUs (AMD EPYC).", "pydefect, finite-size charge corrections, 19 runs: 2 to 3 s each on 4 vCPUs, summing to 40 s.", "Its runs, timed or not, include those on the perfect crystal, and any on an element, but not those behind its hull of competing phases."]}}